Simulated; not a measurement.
{"formula": "TaFeIrGa", "space_group": "F-43m", "property": "relaxed structure and formation energy", "method": {"name": "r²SCAN", "program": "dft", "known_error": "On magnetic metals in our tests, it missed measured formation enthalpies by 0.08 eV per atom and volumes by 2% on average. Its competing phases and elements may have used any of our builds. Put on one zero, their energies agreed within 0.13 meV per atom in nine of ten, but about one magnetic run in fifty ended in another state."}, "notes": ["A learned potential took the relaxation's first steps, and DFT finished it. No distortion of lower symmetry was looked for, except any that an order of spins or orbitals brings, so the crystal may be unstable against one.", "The values with spin–orbit coupling rest on a further run, with no atom moved and the spins started along c. All the others leave it out.", "The hull is built from a list of measured and predicted phases of these elements, in the same method. Most of those were relaxed by a learned potential and then loosely by DFT, which in a few left the potential's cell as it was.", "In our tests the cohesive energies of 22 transition metals missed by 0.4 eV per atom on average, and a compound carries its elements' errors in proportion.", "The states at the Fermi level are averaged over about 0.1 eV.", "Our list of phases has no other structure of this formula, so none was compared.", "r²SCAN puts the magnetic metals Cr, Fe and Co too low in energy beside many of their compounds, so one that has been made can seem unstable, most of all where that element is among its competing phases. In our tests, the formation energies of CoSb, Co₂P, Zr₂Co, HfCo₂, FeGe, FeSi and Cr₃Si lay about 0.1 to 0.2 eV per atom above measured ones, but those of Pt's alloys with Cr or Fe (CrPt₃, FePt, FePt₃ and Fe₃Pt) lay about as far below.", "r²SCAN can give a metal moments that are too large, or that the real one lacks, and can choose the wrong order."], "caution": "Some of these results are doubtful; see the notes after them.", "structure": {"cell": {"a": 6.121}, "sites": [["Ta", "4a", 0, 0, 0], ["Fe", "4c", 0.25, 0.25, 0.25], ["Ir", "4d", 0.75, 0.75, 0.75], ["Ga", "4b", 0.5, 0.5, 0.5]], "relaxed_in": "r²SCAN", "before_relaxation": {"source": "a calculated one from the Open Quantum Materials Database", "space_group": "F-43m", "cell": {"a": 6.137}, "sites": [["Ta", "4a", 0, 0, 0], ["Fe", "4c", 0.25, 0.25, 0.25], ["Ir", "4d", 0.75, 0.75, 0.75], ["Ga", "4b", 0.5, 0.5, 0.5]]}}, "values": {"formation_energy_eV_per_atom": -0.44, "energy_above_hull_meV_per_atom": 20, "cohesive_energy_eV_per_atom": 6.09, "band_gap_eV": 0.0, "states_at_fermi_level_per_eV_per_atom": 0.29, "unenhanced_sommerfeld_coefficient_mJ_per_K2_per_mol_of_atoms": 0.68, "density_g_per_cm3": 14.45, "volume_Å3_per_atom": 14.33, "magnetic_order": "antiferromagnetic", "kind_of_order_is_decided_in_this_method": true, "net_moment_μB_per_formula_unit": 0.0, "formation_energy_with_spin_orbit_eV_per_atom": -0.442, "band_gap_with_spin_orbit_eV": 0.0, "states_at_fermi_level_with_spin_orbit_per_eV_per_atom": 0.3, "dimensions_of_bonding": 3, "is_polar": false, "nearest_neighbours_Å": {"Fe–Ga": 2.65, "Ta–Fe": 2.65, "Ta–Ir": 2.65}, "neighbours": {"Ta": "4 Ir at 2.65 Å, 4 Fe at 2.65 Å and 6 Ga at 3.06 Å", "Fe": "4 Ta at 2.65 Å, 4 Ga at 2.65 Å and 6 Ir at 3.06 Å", "Ir": "4 Ta at 2.65 Å, 4 Ga at 2.65 Å and 6 Fe at 3.06 Å", "Ga": "4 Fe at 2.65 Å, 4 Ir at 2.65 Å and 6 Ta at 3.06 Å"}, "lowest_mixture_of_other_formulas": [{"formula": "TaIrGa", "space_group": "P-62m", "share_of_atoms": 0.6, "formation_energy_eV_per_atom": -0.614, "structure_is_from": "OQMD"}, {"formula": "Fe5Ga", "space_group": "C2/m", "share_of_atoms": 0.3, "formation_energy_eV_per_atom": -0.09, "structure_is_by_analogy": true}, {"formula": "TaIr", "space_group": "Cmcm", "share_of_atoms": 0.1, "formation_energy_eV_per_atom": -0.652, "structure_is_by_analogy": true}], "energy_above_that_mixture_meV_per_atom": 20}, "notes_on_the_results": {"notes": ["The formation energy is relative to bcc Ta, ferromagnetic bcc Fe, fcc Ir and α-Ga.", "The TaIr in the mixture lies 11 meV per atom below a measured form, which is in space group Pmma (COD 1523600).", "In its magnetic order, a distortion strains the crystal by up to 0.9%, which is averaged out in the structure that is given.", "Its electrons could fill whole bands, but these overlap the next by at least 0.77 eV."]}, "run_times": {"relaxation_and_ground_state": ["The learned potential PET-OMat, first guess at the structure, which DFT may not use (4 atoms): 12 s on 4 vCPUs (AMD EPYC).", "r²SCAN single point, 12 runs: from 7 s (4 atoms, 6×6×6 k-mesh, spin-polarised) to 73 s (8 atoms, 768 k-points, spin-polarised) on 4 vCPUs (AMD EPYC), summing to 3.5 min.", "r²SCAN single point (16 atoms, 256 k-points, spin-polarised, light settings): 11 s on 16 vCPUs (AMD EPYC).", "r²SCAN relaxation, 3 runs (4 atoms, spin-polarised): from 10 s (9×9×9 k-mesh, 4 steps) to 16 s (8×8×8 k-mesh, 6 steps) on 4 vCPUs (AMD EPYC), summing to 42 s.", "r²SCAN relaxation, 5 runs (spin-polarised): from 11 s (4 atoms, 16×16×16 k-mesh, 4 steps) to 34 s (16 atoms, 200 k-points, 6 steps) on 16 vCPUs (AMD EPYC), summing to 87 s.", "r²SCAN single point (4 atoms, 9×9×9 k-mesh, spin-polarised, light settings): 12 s on 4 vCPUs (AMD EPYC).", "r²SCAN single point with band energies (8 atoms, 768 k-points, bands at 186 k-points, spin-polarised): 33 s on 16 vCPUs (AMD EPYC).", "r²SCAN single point with density of states (8 atoms, 245 k-points, 1,960-point k-mesh for the density of states, spin-polarised): 20 s on 16 vCPUs (AMD EPYC).", "r²SCAN+SOC single point with density of states (8 atoms, 245 k-points, 1,960-point k-mesh for the density of states): 27 s on 16 vCPUs (AMD EPYC).", "Together these used 66 vCPU-minutes."]}}